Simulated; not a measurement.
{"formula": "Fe2Mo2O7(SeO3)2·H2O", "space_group": "C2/c", "property": "magnetic ground state among collinear orders", "method": {"name": "r²SCAN+U (U = 2.5 eV on Fe and 2.7 eV on Mo)", "program": "dft", "known_error": "On oxides and halides with a U in our tests, it told rightly whether a magnet has a net moment or is an antiferromagnet in 158 of 184, missed measured ordered moments by 0.3 μB on average, and gave an order to 10 of 11 that really have none. Its competing phases and elements may have used any of our builds. Put on one zero, their energies agreed within 0.13 meV per atom in nine of ten, but about one magnetic run in fifty ended in another state."}, "notes": ["The moments are spins alone, and a site's is that within a sphere whose radius is about 0.4 of its atom's shortest bond.", "A label such as O4 counts that element's sites, in the structure's order.", "In our tests on oxides, the gap in r²SCAN with a U missed measured ones by 0.5 eV on average, and was about as often too wide as too narrow."], "caution": "Some of these results are doubtful; see the notes after them.", "values": {"magnetic_order": "antiferromagnetic", "kind_of_order_is_decided_in_this_method": true, "net_moment_μB_per_formula_unit": 0.0, "site_moments_μB": {"Fe": [3.96, -3.96], "O4": [0.07, -0.07], "O5": [0.06, -0.06], "O6": [0.05, -0.05], "O8": [0.1, -0.1]}, "list_of_orders": [{"order": "the ground state's order (spins opposed in all of the Fe–Fe pairs at 3.15 Å, half at 4.74 Å, all at 7.42 Å and none at 7.46 Å)", "energy_meV_per_magnetic_atom": -9.6}, {"order": "spins opposed in all of the Fe–Fe pairs at 3.15 Å, half at 4.74 Å, none at 7.42 Å and all at 7.46 Å", "energy_meV_per_magnetic_atom": -9.6}, {"order": "spins opposed in none of the Fe–Fe pairs at 3.15 Å, half at 4.74 Å, all at 7.42 Å and all at 7.46 Å", "energy_meV_per_magnetic_atom": -7.1}, {"order": "spins opposed in none of the Fe–Fe pairs at 3.15 Å, half at 4.74 Å, none at 7.42 Å and none at 7.46 Å", "energy_meV_per_magnetic_atom": -7.1}, {"order": "parallel spins", "energy_meV_per_magnetic_atom": 0}]}, "structure": {"cell": {"a": 19.921, "b": 5.473, "c": 13.501, "beta": 132.24}, "sites": [["Fe", "8f", 0.2322, 0.1498, 0.3739], ["Mo", "8f", 0.1045, 0.1411, 0.9126], ["H", "8f", 0.0319, 0.2853, 0.2345], ["Se", "8f", 0.1234, 0.3511, 0.6738], ["O", "4e", 0, 0.1797, 0.25], ["O", "4e", 0, 0.7107, 0.25], ["O", "8f", 0.065, 0.0655, 0.987], ["O", "8f", 0.1322, 0.3903, 0.2517], ["O", "8f", 0.1417, 0.1283, 0.7817], ["O", "8f", 0.1688, 0.4024, 0.9978], ["O", "8f", 0.1891, 0.1083, 0.4769], ["O", "8f", 0.2252, 0.3282, 0.7187]], "relaxed_in": "r²SCAN+U (U = 2.5 eV on Fe and 2.7 eV on Mo)", "starting_structure": "a calculated one from the Materials Project"}, "ground_state": {"method": "r²SCAN+U", "program": "dft", "energy_above_hull_meV_per_atom": 0}, "notes_on_the_results": {"notes": ["By their coarse meshes of k-points, the list's energies can be several meV off.", "Spins are opposed in all of the Fe–Fe pairs at 3.17 Å.", "This is the lowest state found from 14 collinear starts. The list's distances and energies, per Fe, are from rougher runs with fewer k-points, on the structure relaxed from parallel spins. With the two compared states relaxed and with the full k-points, this state lies 10.4 meV per Fe below parallel spins. The list leaves out further states, from −5.6 up."]}}